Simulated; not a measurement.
{"formula": "LiMnF4", "space_group": "P2_1/c", "property": "a calculation that gave no result", "of": {"calculation": "magnetocrystalline anisotropy", "settings": {"functional": "r2SCAN", "self-consistent": false}}, "method": {"name": "magnetocrystalline anisotropy, for the crystal as relaxed in r²SCAN+U (U = 1.7 eV on Mn)", "program": "dft"}, "notes": ["The remaining notes are on the crystal's structure and ground state.", "In our tests on five chlorides and bromides, the gap in r²SCAN with a U was up to 1.5 eV too narrow. We have tested no fluoride, whose gap may be several eV too narrow.", "r²SCAN+U can choose the wrong magnetic order, or give one to a crystal that really has none."], "caution": "The crystal's structure or ground state is in some doubt; see the notes after the results.", "structure": {"cell": {"a": 5.401, "b": 4.626, "c": 5.716, "beta": 113.51}, "sites": [["Li", "2a", 0, 0, 0], ["Mn", "2d", 0.5, 0, 0.5], ["F", "4e", 0.1735, 0.1852, 0.3575], ["F", "4e", 0.3483, 0.7163, 0.6377]], "relaxed_in": "r²SCAN+U (U = 1.7 eV on Mn)", "starting_structure": "a calculated one from the Open Quantum Materials Database"}, "ground_state": {"method": "r²SCAN+U", "program": "dft", "energy_above_hull_meV_per_atom": 0, "magnetic_order": "ferromagnetic", "kind_of_order_is_decided_in_this_method": false}, "notes_on_the_results": {"notes": ["The anisotropy is not settled, since spin–orbit coupling cants the spins or mixes the levels too strongly for second variation to hold. Second variation gives K = 0.83 MJ/m³, which isn't given as a value. Spin–orbit coupling is added to the collinear state by second variation. In r²SCAN the spin moments within atomic spheres are Mn 3.24, F2 0.06 μB. This calculation leaves out the U, so its moments and gap differ from the ground state's. The net spin moment gives μ₀M = 0.71 T. Without spin–orbit coupling, and on a rough k-mesh, the gap is about 1.4 eV. The finest k-mesh has 576 points, with 81 empty bands and a smearing of 0.05 eV.", "The remaining notes are on the crystal's structure and ground state.", "The magnetic order is undecided, since the lowest states are too close to rank with confidence.", "The gap depends on the order: in r²SCAN+U and on the same k-points, another state, with opposed spins and no net moment, has a gap that is 0.14 eV wider."]}, "run_times": {"this_calculation": ["r²SCAN single point with force-theorem magnetic anisotropy (12 atoms, 72 k-points, spin-polarised): 27 s on 4 vCPUs (AMD EPYC).", "r²SCAN single point with force-theorem magnetic anisotropy (12 atoms, 72 k-points, 576-point k-mesh for the non-self-consistent bands, spin-polarised): 40 s on 16 vCPUs (AMD EPYC).", "pymatgen, Ewald sums of magnetic dipoles: 2 s on 4 vCPUs (AMD EPYC).", "Together these used 13 vCPU-minutes."]}}